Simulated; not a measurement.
{"formula": "Ba2NiMoO6", "space_group": "Fm-3m", "property": "relaxed structure and formation energy", "method": {"name": "r²SCAN+U (U = 2.4 eV on Ni and 2.7 eV on Mo)", "program": "dft", "known_error": "On oxides and halides with a U in our tests, it missed measured formation enthalpies by 0.03 eV per atom and volumes by 1% on average. Its competing phases and elements may have used one too. Put on one zero, their energies agreed within 0.13 meV per atom in nine of ten, but about one magnetic run in fifty ended in another state."}, "notes": ["A learned potential took the relaxation's first steps, and DFT finished it. No distortion of lower symmetry was looked for, except any that an order of spins or orbitals brings, so the crystal may be unstable against one.", "The hull is built from a list of measured and predicted phases of these elements, in the same method. Most of those were relaxed by a learned potential and then loosely by DFT, which in a few left the potential's cell as it was.", "The energies of the metals with a U, and of O₂, F₂ and Cl₂, each have a shift that is fitted to measured formation enthalpies.", "The formation energy is relative to bcc Ba, Ni's fitted energy, Mo's fitted energy and O₂'s fitted energy.", "Our list of phases has no other structure of this formula, so none was compared.", "Its gap is called direct or indirect in the zone of the magnetic cell, which is twice as large as the crystal's primitive cell and folds its bands.", "In our tests on oxides of divalent Mn or Ni, the gap in r²SCAN with a U was mostly too narrow, by up to 1.8 eV.", "r²SCAN+U can choose the wrong magnetic order, or give one to a crystal that really has none."], "structure": {"cell": {"a": 8.068}, "sites": [["Ba", "8c", 0.25, 0.25, 0.25], ["Ni", "4a", 0, 0, 0], ["Mo", "4b", 0.5, 0.5, 0.5], ["O", "24e", 0.2613, 0, 0]], "relaxed_in": "r²SCAN+U (U = 2.4 eV on Ni and 2.7 eV on Mo)", "before_relaxation": {"source": "a measured one from the Crystallography Open Database", "space_group": "Fm-3m", "cell": {"a": 8.049}, "sites": [["Ba", "8c", 0.25, 0.25, 0.25], ["Ni", "4a", 0, 0, 0], ["Mo", "4b", 0.5, 0.5, 0.5], ["O", "24e", 0.2605, 0, 0]]}}, "values": {"formation_energy_eV_per_atom": -2.486, "energy_above_hull_meV_per_atom": 0, "band_gap_eV": 2.76, "gap_is_direct": false, "least_direct_gap_eV": 2.83, "density_g_per_cm3": 6.64, "volume_Å3_per_atom": 13.13, "magnetic_order": "antiferromagnetic", "kind_of_order_is_decided_in_this_method": true, "net_moment_μB_per_formula_unit": 0.0, "dimensions_of_bonding": 3, "is_polar": false, "nearest_neighbours_Å": {"Mo–O": 1.93, "Ni–O": 2.11, "Ba–O": 2.85}, "neighbours": {"Ba": "12 O at 2.85 Å [BaO₁₂ cuboctahedron]", "Ni": "6 O at 2.11 Å [NiO₆ octahedron]", "Mo": "6 O at 1.93 Å [MoO₆ octahedron]", "O": "1 Mo at 1.93 Å, 1 Ni at 2.11 Å (Mo–O–Ni 180°) and 4 Ba at 2.85 Å"}, "shortest_distances_of_other_pairs_Å": {"Ba–Ni": 3.49, "Ba–Mo": 3.49}, "lowest_mixture_of_other_formulas": [{"formula": "Ba2MoO5", "space_group": "Pna2_1", "share_of_atoms": 0.8, "formation_energy_eV_per_atom": -2.771, "structure_is_by_analogy": true}, {"formula": "NiO", "space_group": "Fm-3m", "share_of_atoms": 0.2, "formation_energy_eV_per_atom": -1.234, "structure_is_from": "the Materials Project"}], "energy_above_that_mixture_meV_per_atom": -23}, "measured": ["Measured at an unlisted temperature: a = 8.049 Å (Martínez-Lope et al., European Journal of Inorganic Chemistry, page 2839, 2003; COD 4031531). The relaxed volume is 0.7% larger. In the measured cell, the relaxed fractional coordinates put every atom within 0.01 Å of its measured place.", "The measured magnetic order of its Ni atoms is antiferromagnetic, k = (1/2, 1/2, 1/2), by neutron diffraction, on a powder, at low temperature (Martínez‐Lope et al., European Journal of Inorganic Chemistry, 2003).", "The measured ordered moment of its Ni atoms is 2.04 μB, by neutron diffraction, on a powder (quoted by Eriksson et al., Ferroelectrics, 2006).", "The measured Néel temperature of its Ni atoms is 64.3 K, by neutron diffraction, on a powder (Martínez‐Lope et al., European Journal of Inorganic Chemistry, 2003).", "A real order can be non-collinear, or repeat over a longer distance than any of the few arrangements that are calculated.", "An ordered moment that is measured by neutrons includes the orbital part, and in an antiferromagnet is lowered by zero-point fluctuations of the spins, while a calculated one is the spin within a sphere.", "Measured: volume 13.03 Å³/atom (diffraction)."], "notes_on_the_results": {"notes": ["Through its 12 O, Ba shares faces with 6 Ba, 4 Ni and 4 Mo, and corners with 12 Ba. Through its 6 O, Ni shares faces with 8 Ba, and corners with 6 Mo. Through its 6 O, Mo shares faces with 8 Ba, and corners with 6 Ni.", "The relaxed crystal is itself among the listed phases, one from the Materials Project, and the Materials Project or the COD lists a sample in its space group.", "Occupations of the d shells' natural orbitals, out of 1 for each spin, with U = 2.7 eV on Mo and 2.4 eV on Ni: Ni, majority 1.00 × 3, 0.99 × 2 and minority 0.99 × 3, 0.14 × 2; Mo, 0.41 × 2, 0.39 × 3 in both spins."]}, "run_times": {"relaxation_and_ground_state": ["r²SCAN+U single point, 8 runs: from 4 s (10 atoms, 4×4×4 k-mesh, spin-polarised) to 1.7 min (20 atoms, 256 k-points, spin-polarised) on 4 vCPUs, summing to 2.8 min.", "r²SCAN+U relaxation (10 atoms, 4×4×4 k-mesh, spin-polarised, 5 steps): 9 s on 4 vCPUs (Intel Xeon 6975P-C).", "r²SCAN+U single point with band energies, 2 runs (20 atoms, 256 k-points, spin-polarised): 48 s (bands at 46 k-points) and 73 s (bands at 26 k-points) on 4 vCPUs.", "r²SCAN+U single point with band energies (20 atoms, 256 k-points, bands at 37 k-points, spin-polarised): 3 s on one H100 GPU.", "Together these used 20 vCPU-minutes and 3 s of an H100."]}}